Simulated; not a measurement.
{"formula": "Ta4NbRu", "space_group": "Cmmm", "property": "relaxed structure and formation energy", "method": {"name": "r²SCAN", "program": "dft", "known_error": "On alloys and other crystals with few anions or none in our tests, it missed measured formation enthalpies by 0.05 eV per atom and volumes by 1.5% on average. Its competing phases and elements may have used any of our builds. Put on one zero, their energies agreed within 0.13 meV per atom in nine of ten, but about one magnetic run in fifty ended in another state."}, "notes": ["A learned potential took the relaxation's first steps, and DFT finished it. No distortion of lower symmetry was looked for, except any that an order of spins or orbitals brings, so the crystal may be unstable against one.", "The values with spin–orbit coupling rest on a further run, with no atom moved. All the others leave it out.", "The hull is built from a list of measured and predicted phases of these elements, in the same method. Most of those were relaxed by a learned potential and then loosely by DFT, which in a few left the potential's cell as it was.", "In our tests the cohesive energies of 22 transition metals missed by 0.4 eV per atom on average, and a compound carries its elements' errors in proportion.", "The states at the Fermi level are averaged over about 0.1 eV.", "A label such as Ta1 counts that element's sites, in the structure's order.", "The formation energy is relative to bcc Ta, bcc Nb and hcp Ru."], "caution": "Some of these results are doubtful; see the notes after them.", "values": {"formation_energy_eV_per_atom": -0.239, "energy_above_hull_meV_per_atom": 0, "cohesive_energy_eV_per_atom": 7.66, "band_gap_eV": 0.0, "states_at_fermi_level_per_eV_per_atom": 0.66, "unenhanced_sommerfeld_coefficient_mJ_per_K2_per_mol_of_atoms": 1.55, "density_g_per_cm3": 14.89, "volume_Å3_per_atom": 17.06, "magnetic_order": "none", "formation_energy_with_spin_orbit_eV_per_atom": -0.246, "band_gap_with_spin_orbit_eV": 0.0, "states_at_fermi_level_with_spin_orbit_per_eV_per_atom": 0.69, "dimensions_of_bonding": 3, "is_polar": false, "nearest_neighbours_Å": {"Ta–Nb": 2.77, "Ta–Ru": 2.77}, "neighbours": {"Ta1": "2 Ru at 2.78 Å, 3 Nb (2 at 2.78 and 1 at 3.33 Å) and 9 Ta at 2.86 to 3.22 Å", "Ta2": "2 Nb at 2.77 Å, 3 Ru (2 at 2.77 and 1 at 3.34 Å) and 9 Ta at 2.87 to 3.22 Å", "Nb": "10 Ta (4 at 2.77, 4 at 2.78 and 2 at 3.33 Å) and 4 Ru at 3.22 Å", "Ru": "10 Ta (4 at 2.77, 4 at 2.78 and 2 at 3.34 Å) and 4 Nb at 3.22 Å"}, "lowest_mixture_of_other_formulas": [{"formula": "Ta5Ru", "space_group": "C2/m", "share_of_atoms": 0.545, "formation_energy_eV_per_atom": -0.229, "structure_is_from": "Alexandria"}, {"formula": "Ta4Nb4Ru", "space_group": "I4/mmm", "share_of_atoms": 0.273, "formation_energy_eV_per_atom": -0.165, "structure_is_from": "Alexandria"}, {"formula": "Ta2NbRu", "space_group": "P4/mmm", "share_of_atoms": 0.182, "formation_energy_eV_per_atom": -0.313, "structure_is_from": "OQMD"}], "energy_above_that_mixture_meV_per_atom": -12}, "structure": {"cell": {"a": 4.564, "b": 9.843, "c": 4.557}, "sites": [["Ta", "4i", 0, 0.3379, 0], ["Ta", "4j", 0, 0.1602, 0.5], ["Nb", "2a", 0, 0, 0], ["Ru", "2c", 0.5, 0, 0.5]], "relaxed_in": "r²SCAN", "before_relaxation": {"source": "a guess, made by putting other elements into another crystal's structure, and relaxing or resizing it with learned potentials", "space_group": "Cmmm", "cell": {"a": 4.578, "b": 9.809, "c": 4.587}, "sites": [["Ta", "4i", 0, 0.3364, 0], ["Ta", "4j", 0, 0.1608, 0.5], ["Nb", "2a", 0, 0, 0], ["Ru", "2c", 0.5, 0, 0.5]]}}, "notes_on_the_results": {"notes": ["Learned potentials relaxed some other structures of this formula and put them higher, and DFT didn't calculate them, so one may still be lower. The nearest is in space group P4/mmm, and is estimated to lie about 35 meV per atom higher.", "The relaxed crystal is itself among the listed phases, one built by analogy with a form of Ta₄NbRh.", "No lower state came from starting with parallel or opposed spins."]}, "run_times": {"relaxation_and_ground_state": ["The learned potential PET-MAD, first guess at the structure, which DFT may not use (6 atoms): 9 s on 4 vCPUs (Intel Xeon).", "r²SCAN single point, 11 runs: from 7 s (6 atoms, 320 k-points, light settings) to 27 s (12 atoms, 160 k-points, spin-polarised, light settings) on 4 vCPUs (AMD EPYC), summing to 2.5 min.", "r²SCAN single point, 2 runs (12 atoms, 192 k-points, spin-polarised, light settings): 12 to 13 s each on 16 vCPUs (AMD EPYC).", "r²SCAN relaxation (6 atoms, 420 k-points, 6 steps): 17 s on 4 vCPUs (AMD EPYC).", "r²SCAN relaxation (6 atoms, 896 k-points, 5 steps): 12 s on 16 vCPUs (AMD EPYC).", "r²SCAN single point with band energies (6 atoms, 432 k-points, bands at 335 k-points): 10 s on 16 vCPUs (AMD EPYC).", "r²SCAN single point with density of states (6 atoms, 256 k-points, 2,048-point k-mesh for the density of states): 21 s on 4 vCPUs (AMD EPYC).", "r²SCAN+SOC single point with density of states (6 atoms, 256 k-points, 2,048-point k-mesh for the density of states): 25 s on 16 vCPUs (AMD EPYC).", "Together these used 32 vCPU-minutes."]}}